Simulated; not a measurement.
{"formula": "Hf6FeAs2", "space_group": "P-62m", "property": "orbital make-up of the electronic states", "method": {"name": "r²SCAN, with Löwdin's projections of the states", "program": "our DFT code", "known_error": "In our tests on 61 crystals, our DFT code and VASP agreed within 0.05 eV on a centre and 1 point on a share nine times in ten, but another choice of orbitals often changes a share by 10 to 60% of itself, and typically moves a centre by 0.1 eV, or by 0.3 for an early metal's d and 0.7 for a metal's p."}, "notes": ["Our DFT code projects the states on free atoms' orbitals, made orthogonal by Löwdin's method, and our own script averages over energy, so counts and shares are approximate.", "A shell's centre is the mean energy of the middle 80% of its filled states, over all its element's atoms, and its marks are the means around their 10% and 90% points. Its count includes its share of the bonds, so a formally empty shell has one too.", "Energies are from the Fermi level, and states are counted down to −12 eV, or −17 for Hf 5d, As 4s and As 4p. A shell may have gaps between its marks, so its centre is a mean and needn't be a level. Weight in a distant band can pull a mark far out, and the centre too.", "Densities of states are of both spins, and are converged to about 5%, except beside narrow peaks and in dips. Those at the Fermi level are averaged over about 0.1 eV, so beside a steep edge they take in its tail.", "The rest of the states lies in shells that aren't named, such as most elements' outer s, or in no orbital, as between the atoms. Most metals' empty p shells aren't projected on, so their neighbours' counts and shares take in part of that weight.", "These states are calculated without spin–orbit coupling, which would split Hf 5d.", "The remaining notes are on the crystal's structure and ground state.", "r²SCAN puts the magnetic metals Cr, Fe and Co too low in energy beside many of their compounds, so one that has been made can seem unstable, most of all where that element is among its competing phases.", "r²SCAN can give a metal moments that are too large, or that the real one lacks, and can choose the wrong order."], "caution": "The crystal's structure or ground state is in some doubt; see the notes after the results.", "structure": {"cell": {"a": 7.428, "c": 3.53}, "sites": [["Hf", "3f", 0.4092, 0, 0], ["Hf", "3g", 0.753, 0, 0.5], ["Fe", "1a", 0, 0, 0], ["As", "2d", "1/3", "2/3", 0.5]], "relaxed_in": "r²SCAN", "starting_structure": "a calculated one from the Open Quantum Materials Database"}, "values": {"filled_shells": {"Hf 5d": {"electrons_per_atom": 3.1, "centre_eV": -2.07, "lower_mark_eV": -5.5, "upper_mark_eV": -0.4}, "Fe 3d": {"electrons_per_atom": 6.8, "centre_eV": -2.17, "lower_mark_eV": -3.1, "upper_mark_eV": -0.6}, "As 4s": {"electrons_per_atom": 1.5, "centre_eV": -12.04, "lower_mark_eV": -12.7, "upper_mark_eV": -9.1}, "As 4p": {"electrons_per_atom": 3.7, "centre_eV": -4.15, "lower_mark_eV": -5.9, "upper_mark_eV": -1.9}}, "states_at_the_fermi_level_per_eV_per_atom": 0.57, "mean_states_per_eV_per_atom_in_ranges_from_the_fermi_level": {"−1.5 to 0 eV": 0.87, "−0.3 to 0 eV": 0.67, "0 to 0.3 eV": 0.6, "0 to 1.5 eV": 0.59}, "shares_at_the_fermi_level_percent": {"Hf 5d": 74, "Fe 3d": 16, "As 4p": 2, "the rest": 8}, "states_at_the_fermi_level_per_eV_per_atom_of_its_element": {"Hf 5d": 0.63, "Fe 3d": 0.8, "As 4s": 0.006, "As 4p": 0.054}}, "ground_state": {"method": "r²SCAN", "program": "our DFT code", "energy_above_hull_meV_per_atom": 38, "magnetic_order": "antiferromagnetic", "kind_of_order_is_decided_in_this_method": false}, "notes_on_the_results": {"notes": ["Within 1.5 eV of the Fermi level the density of states, per eV and atom and averaged over about 0.1 eV, is highest (1.15) at −1.40 eV. It stays above half of that from −1.63 to −0.03 eV, which reaches beyond those 1.5 eV. Within 1.5 eV of the Fermi level it is lowest (0.49) at +0.70 eV.", "The remaining notes are on the crystal's structure and ground state.", "The magnetic order is undecided, since the lowest states are too close to rank with confidence.", "In its magnetic order, a distortion shifts atoms by up to 0.06 Å, which is averaged out in the structure that is given."]}, "run_times": {"this_property": ["Our DFT code, r²SCAN single point with density of states (36 atoms, 150 k-points, 513-point k-mesh for the density of states, spin-polarised): 26 min on 16 vCPUs (AMD EPYC)."]}}